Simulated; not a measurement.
{"material": "amorphous Si₀.₆Zn₀.₄O₁.₆ on monolayer WSe₂", "family": "amorphous insulators on monolayer channels", "design": {"channel": "WSe2", "host": "Si", "guest": "Zn", "share": 0.4, "nitrogen": 0}, "what": "one periodic stack of amorphous Si₀.₆Zn₀.₄O₁.₆ and monolayer WSe₂, with two interfaces", "formula": "W12Zn22H8O92Se24Si33", "method": "A stack is periodic, with one perfect trigonal prismatic sheet of 12 formula units between the two faces of a film of the insulator. The film was melted and quenched alone by the learned potential PET-MAD, with every mass set to 25 u, and four hydrogens on each face, which extra anions balance (two H₂O in an oxide). Restraints kept it within 21 Å, the anions apart, and each hydrogen on an anion near its face. That potential, with D3's dispersion, laid the sheet on the film and set the stack's height. Then r²SCAN+rVV10 relaxed its atoms for up to about eight steps at Γ, and r²SCAN at one other k-point lined up the sheet and the film's middle by the potentials at their atoms. The insulator's edges are medians over 6 cells of the glass alone, which PET-MAD quenched and r²SCAN relaxed. They are from PBE0 with 1/ε∞ of exact exchange, in one snapshot of PET-MAD's zero-point and 300 K vibrations. The sheet is cut from the 2H crystal, as r²SCAN+rVV10 relaxes that. Its edges are the free sheet's in HSE06, each moved as spin–orbit coupling moves r²SCAN's. The code is our DFT code, but for the crystal, the spin–orbit shifts and the glass's ε∞, which are VASP's. VASP is version 6.6.1, in our patched build r9 for the channel, and its unpatched build for the permittivity. Stacks and cells of the glass are tested by their structures, with limits of our own, and those that fail are left out of the means. A stack fails if its film flew apart in the melt, if its film is polarised, if it holds a molecule of N₂, or if it partly crystallised. A cell of the glass fails for either of the last two reasons, and also counts as partly crystallised if neighbouring cations' bond-order vectors q₆ overlap by over 0.5 on average. One with a bond between two anions is also run in r²SCAN on 2×2×2 k-points, and fails unless it has a gap of at least 0.5 eV there. Any that fail several tests are counted under only one. The method's own check against measurements was made without these tests. A film counts as polarised if its ions' formal charges, such as −2 for O, add up to a dipole of over 15 e Å, or if its potential varies by over 1 eV with depth. That potential is r²SCAN's at the atoms, less the bulk glass's, averaged over each of six layers 3 Å deep, and without the part that the two surfaces share in the median of this design's films.", "check_against_measurements": {"summary": "This method failed its check, against 20 barriers for holes by photoemission on MoS₂ and WS₂ of one or more layers. A change of insulator was 1.31 eV off (root mean square), where 0.5 was allowed and predicting no change gives 1.28. The values were 1.0 eV off, and the worst, one each of TiO₂ and ZnO, 2.5 eV. Three changes of channel on silica were 0.95 eV off, against 0.57. Six conduction edges by internal photoemission were from 0.4 eV too low to 1.4 eV too high. These figures are from before hydrogen was tethered to the anions in the melt. The channel's gap, which the barrier for electrons subtracts, is unchecked, as are the density, the permittivity and the bonds.", "properties": {}}, "caveats": ["A stack has a gap if r²SCAN gives it over 0.3 eV at its one k-point. The others are averaged in, and the mean is unsound if they are the majority.", "By our own rule, a cell is partly crystallised if its cations' strongest Bragg peak is over half a perfect crystal's. Glassy ones have 0.15 to 0.4 of it, and some lie between.", "The hybrid's gaps of these glasses can miss those of real films by about 2 eV either way. Silica's is 9.9 eV against a measured 8.9 (Afanas'ev and Stesmans, 2000).", "The quick quench leaves defects in some films, such as molecules of water, or silicon with under four anions."], "caution": "Some of these results are doubtful; see the notes after them.", "against_photoemission": "This very pair wasn't compared. In the check's SiO₂ on multilayer WSe₂, the insulator's conduction edge over the channel's valence edge is 0.41 eV below one group's measured value. This design may miss by another amount.", "this_stack": {"electron_barrier_ev": 0.767, "hole_barrier_ev": 4.49, "r2scan_gap_at_one_k_point_ev": 2.23}, "mean_of_all_stacks": {"electron_barrier_ev": 1.449, "hole_barrier_ev": 3.807, "percent_with_a_gap": 100.0}, "stacks_in_the_mean": "11 of 16", "partly_crystallised": false, "strongest_bragg_peak_of_the_cations": 0.194, "closest_pair_across_without_hydrogen": {"atoms": "Se–O", "angstrom": 3.01}, "hydrogens_on_no_anion": 0, "oxygens_with_two_or_more_hydrogens": 1, "silicons_with_under_four_anions": 0, "quench_ps": 14.7, "structure_from_learned_potential": {"lattice_angstrom": [[11.424, 0.0, 0.0], [-5.712, 9.894, 0.0], [0.0, 0.0, 26.997]], "sites_fractional": [["W", 0.1371, 0.6641, 0.062], ["Se", 0.8023, 0.3294, 0.0007], ["Se", 0.805, 0.3311, 0.124], ["W", 0.3023, 0.9964, 0.0638], ["Se", 0.9706, 0.6637, 0.0004], ["Se", 0.9706, 0.6644, 0.1235], ["W", 0.1368, 0.1639, 0.0628], ["Se", 0.8045, 0.8311, 0.9999], ["Se", 0.8038, 0.8319, 0.1225], ["W", 0.3038, 0.4969, 0.0621], ["Se", 0.972, 0.1645, 0.0001], ["Se", 0.9697, 0.1643, 0.1239], ["W", 0.4707, 0.8307, 0.0625], ["Se", 0.1378, 0.4974, 0.0001], ["Se", 0.1353, 0.4962, 0.1226], ["W", 0.4698, 0.3313, 0.0639], ["Se", 0.1383, 0.9977, 0.001], ["Se", 0.1347, 0.9965, 0.1246], ["W", 0.6376, 0.6639, 0.0616], ["Se", 0.3045, 0.3298, 0.0016], ["Se", 0.3025, 0.3315, 0.1248], ["W", 0.8048, 0.9985, 0.0618], ["Se", 0.4702, 0.664, 0.0005], ["Se", 0.472, 0.6641, 0.1231], ["W", 0.6374, 0.164, 0.0631], ["Se", 0.3045, 0.8319, 0.0013], ["Se", 0.3033, 0.8288, 0.1244], ["W", 0.804, 0.4972, 0.0623], ["Se", 0.4683, 0.1645, 0.0037], ["Se", 0.4706, 0.1637, 0.1253], ["W", 0.9708, 0.8309, 0.0619], ["Se", 0.6358, 0.4951, 0.001], ["Se", 0.6387, 0.4994, 0.124], ["W", 0.9701, 0.3299, 0.0616], ["Se", 0.6369, 0.9979, 0.0011], ["Se", 0.6382, 0.9969, 0.124], ["O", 0.5691, 0.9412, 0.8549], ["O", 0.4626, 0.8068, 0.6901], ["O", 0.7706, 0.9053, 0.6975], ["Si", 0.1188, 0.2024, 0.6328], ["O", 0.845, 0.974, 0.3224], ["Si", 0.5684, 0.5719, 0.3096], ["O", 0.0171, 0.0721, 0.7895], ["O", 0.0132, 0.4998, 0.6125], ["O", 0.8695, 0.3345, 0.5431], ["O", 0.2629, 0.4851, 0.7702], ["Zn", 0.1215, 0.3823, 0.7202], ["O", 0.8208, 0.0892, 0.8308], ["O", 0.5446, 0.8451, 0.4528], ["O", 0.4474, 0.0581, 0.4118], ["Si", 0.3942, 0.77, 0.4772], ["O", 0.5055, 0.5742, 0.727], ["O", 0.5901, 0.643, 0.4479], ["Zn", 0.9196, 0.6557, 0.8174], ["O", 0.4091, 0.0148, 0.7296], ["O", 0.1177, 0.5516, 0.7013], ["O", 0.1848, 0.4656, 0.4211], ["Si", 0.5054, 0.1442, 0.3632], ["Si", 0.2586, 0.9096, 0.7533], ["Zn", 0.589, 0.7667, 0.7225], ["Zn", 0.2175, 0.0007, 0.6173], ["Si", 0.11, 0.3035, 0.4147], ["O", 0.445, 0.2885, 0.5817], ["O", 0.5638, 0.1328, 0.9095], ["Zn", 0.4945, 0.9674, 0.6605], ["O", 0.4205, 0.8133, 0.2731], ["Si", 0.9979, 0.7727, 0.7013], ["O", 0.7413, 0.8565, 0.5077], ["O", 0.8598, 0.3746, 0.6885], ["Si", 0.3736, 0.6492, 0.2696], ["O", 0.3114, 0.6702, 0.6028], ["O", 0.7466, 0.0631, 0.5574], ["O", 0.7023, 0.4941, 0.4278], ["O", 0.2737, 0.7996, 0.7869], ["Si", 0.6628, 0.8042, 0.4558], ["O", 0.682, 0.0087, 0.2628], ["O", 0.9166, 0.6583, 0.3785], ["O", 0.1586, 0.7134, 0.3408], ["Si", 0.5229, 0.2093, 0.598], ["Si", 0.7203, 0.8632, 0.3542], ["O", 0.9903, 0.7302, 0.2849], ["O", 0.6027, 0.1887, 0.5514], ["O", 0.0743, 0.6032, 0.526], ["Zn", 0.2117, 0.1554, 0.7968], ["Zn", 0.6772, 0.3999, 0.8459], ["O", 0.4443, 0.4614, 0.3428], ["O", 0.9304, 0.7607, 0.7546], ["O", 0.8163, 0.8905, 0.5983], ["O", 0.1254, 0.4161, 0.54], ["Zn", 0.9593, 0.3298, 0.3206], ["O", 0.2496, 0.6446, 0.8659], ["Si", 0.2352, 0.7666, 0.8465], ["Zn", 0.1886, 0.4756, 0.8406], ["Si", 0.9676, 0.1808, 0.804], ["O", 0.3071, 0.3467, 0.5199], ["Si", 0.4285, 0.6612, 0.5715], ["O", 0.4204, 0.058, 0.6197], ["O", 0.0796, 0.2343, 0.4707], ["O", 0.6692, 0.2594, 0.3656], ["O", 0.1631, 0.3463, 0.6561], ["O", 0.6359, 0.0348, 0.7639], ["Zn", 0.256, 0.7792, 0.5652], ["Zn", 0.5139, 0.0439, 0.4715], ["O", 0.4893, 0.5548, 0.8271], ["O", 0.164, 0.8421, 0.7043], ["O", 0.4534, 0.5359, 0.584], ["Si", 0.7026, 0.2686, 0.682], ["Si", 0.9847, 0.5155, 0.6694], ["Si", 0.7177, 0.9084, 0.5602], ["O", 0.1403, 0.8489, 0.5764], ["O", 0.5064, 0.6278, 0.2663], ["O", 0.9208, 0.4784, 0.3204], ["O", 0.5183, 0.3534, 0.8767], ["O", 0.2782, 0.5628, 0.3136], ["O", 0.0668, 0.293, 0.841], ["O", 0.4433, 0.373, 0.4305], ["O", 0.6847, 0.1216, 0.6684], ["O", 0.6836, 0.8432, 0.7902], ["O", 0.6268, 0.2533, 0.7351], ["Si", 0.6774, 0.9706, 0.8112], ["O", 0.969, 0.8663, 0.6639], ["Zn", 0.0988, 0.9259, 0.857], ["Zn", 0.2939, 0.6601, 0.677], ["O", 0.1801, 0.9566, 0.2487], ["Si", 0.5772, 0.4963, 0.4547], ["O", 0.8977, 0.8163, 0.8479], ["Si", 0.8766, 0.9329, 0.6532], ["O", 0.5916, 0.8884, 0.3476], ["O", 0.9338, 0.2104, 0.2712], ["Si", 0.3745, 0.3255, 0.3762], ["Zn", 0.2122, 0.8459, 0.2901], ["O", 0.3356, 0.9117, 0.8763], ["Si", 0.8458, 0.0493, 0.2693], ["O", 0.6339, 0.3092, 0.6384], ["Si", 0.867, 0.5857, 0.4325], ["O", 0.712, 0.1639, 0.4731], ["O", 0.2776, 0.7181, 0.4364], ["O", 0.9053, 0.6941, 0.4756], ["O", 0.9645, 0.2604, 0.3874], ["O", 0.9193, 0.4762, 0.4377], ["O", 0.9509, 0.2378, 0.7501], ["O", 0.7658, 0.8832, 0.4116], ["Si", 0.018, 0.4609, 0.5564], ["O", 0.8346, 0.4719, 0.8186], ["O", 0.1993, 0.113, 0.8738], ["O", 0.2093, 0.1378, 0.6479], ["Zn", 0.8236, 0.1058, 0.7045], ["O", 0.491, 0.0441, 0.315], ["Zn", 0.0144, 0.7511, 0.5286], ["Si", 0.1475, 0.2907, 0.525], ["O", 0.8979, 0.9795, 0.2301], ["Zn", 0.8703, 0.8816, 0.7813], ["Si", 0.9955, 0.6435, 0.3307], ["O", 0.5651, 0.8078, 0.5795], ["O", 0.3698, 0.3354, 0.7937], ["Zn", 0.8135, 0.2825, 0.4176], ["O", 0.6546, 0.5053, 0.2889], ["O", 0.3837, 0.6506, 0.5134], ["Si", 0.5509, 0.9449, 0.2989], ["Si", 0.4905, 0.0232, 0.8658], ["O", 0.5042, 0.1198, 0.818], ["Si", 0.4108, 0.4998, 0.7722], ["Si", 0.4448, 0.4106, 0.5513], ["O", 0.2051, 0.9871, 0.787], ["O", 0.941, 0.6288, 0.6744], ["Si", 0.7392, 0.1893, 0.5321], ["O", 0.3908, 0.8854, 0.512], ["Si", 0.4258, 0.4044, 0.8514], ["O", 0.3024, 0.3872, 0.8867], ["Si", 0.5455, 0.1086, 0.7617], ["Zn", 0.2574, 0.6267, 0.3737], ["O", 0.2935, 0.6069, 0.2166], ["O", 0.2118, 0.2664, 0.3831], ["Zn", 0.7243, 0.4185, 0.3269], ["O", 0.5724, 0.4686, 0.5137], ["O", 0.4164, 0.2199, 0.3511], ["O", 0.0887, 0.7533, 0.8555], ["O", 0.6713, 0.7078, 0.3402], ["O", 0.0914, 0.1881, 0.5717], ["Zn", 0.9638, 0.8652, 0.2517], ["O", 0.7909, 0.6953, 0.2211], ["Zn", 0.1078, 0.5534, 0.4595], ["O", 0.9622, 0.0982, 0.6548], ["H", 0.2251, 0.5131, 0.2143], ["H", 0.7529, 0.6189, 0.2449], ["H", 0.2428, 0.0522, 0.248], ["H", 0.7218, 0.7196, 0.217], ["H", 0.2281, 0.2942, 0.8898], ["H", 0.8366, 0.8087, 0.8738], ["H", 0.54, 0.2033, 0.91], ["H", 0.283, 0.1283, 0.8884]]}, "structure_after_r2scan": {"lattice_angstrom": [[11.424, 0.0, 0.0], [-5.712, 9.894, 0.0], [0.0, 0.0, 26.997]], "sites_fractional": [["W", 0.0793, 0.6324, 0.0602], ["Se", 0.7462, 0.2999, 0.9995], ["Se", 0.7459, 0.2991, 0.1227], ["W", 0.2438, 0.9643, 0.0611], ["Se", 0.9119, 0.6317, 0.9984], ["Se", 0.9136, 0.6327, 0.1222], ["W", 0.0774, 0.1314, 0.061], ["Se", 0.7463, 0.8001, 0.9979], ["Se", 0.7444, 0.8002, 0.1209], ["W", 0.246, 0.4662, 0.0603], ["Se", 0.9129, 0.1333, 0.9983], ["Se", 0.911, 0.1322, 0.1227], ["W", 0.4123, 0.7989, 0.0601], ["Se", 0.0791, 0.4656, 0.9983], ["Se", 0.0792, 0.466, 0.1222], ["W", 0.4119, 0.2998, 0.0614], ["Se", 0.0786, 0.9654, 0.9987], ["Se", 0.0769, 0.9643, 0.1228], ["W", 0.5791, 0.6323, 0.0594], ["Se", 0.2445, 0.2976, 0.9995], ["Se", 0.2444, 0.2993, 0.1229], ["W", 0.7456, 0.9672, 0.0599], ["Se", 0.4118, 0.6323, 0.9977], ["Se", 0.4149, 0.633, 0.1212], ["W", 0.5786, 0.1323, 0.0608], ["Se", 0.2453, 0.7993, 0.9985], ["Se", 0.2458, 0.7981, 0.1226], ["W", 0.7458, 0.4662, 0.0609], ["Se", 0.4098, 0.1322, 0.0001], ["Se", 0.4113, 0.1318, 0.1229], ["W", 0.912, 0.7985, 0.0603], ["Se", 0.5785, 0.4643, 0.9986], ["Se", 0.5796, 0.4677, 0.1226], ["W", 0.9127, 0.2991, 0.0606], ["Se", 0.5783, 0.9663, 0.9986], ["Se", 0.5787, 0.9652, 0.1224], ["O", 0.5868, 0.9529, 0.8557], ["O", 0.4768, 0.815, 0.6917], ["O", 0.7801, 0.9134, 0.6957], ["Si", 0.1319, 0.2099, 0.633], ["O", 0.8517, 0.9788, 0.3229], ["Si", 0.5746, 0.5762, 0.3083], ["O", 0.034, 0.081, 0.791], ["O", 0.0302, 0.5125, 0.6136], ["O", 0.8839, 0.3424, 0.5455], ["O", 0.2813, 0.4943, 0.7696], ["Zn", 0.1369, 0.3887, 0.7213], ["O", 0.8383, 0.1011, 0.8315], ["O", 0.557, 0.8544, 0.4542], ["O", 0.4654, 0.0662, 0.4124], ["Si", 0.4059, 0.7775, 0.4783], ["O", 0.5232, 0.5823, 0.7262], ["O", 0.5974, 0.6495, 0.4489], ["Zn", 0.9386, 0.6653, 0.8197], ["O", 0.4245, 0.0243, 0.7304], ["O", 0.1324, 0.5584, 0.7025], ["O", 0.1973, 0.4732, 0.4228], ["Si", 0.5187, 0.1521, 0.3634], ["Si", 0.2743, 0.9198, 0.7547], ["Zn", 0.6052, 0.7753, 0.7236], ["Zn", 0.2299, 0.0074, 0.6177], ["Si", 0.1213, 0.3112, 0.4154], ["O", 0.4576, 0.2941, 0.5815], ["O", 0.5789, 0.1441, 0.9106], ["Zn", 0.5082, 0.9748, 0.6618], ["O", 0.4219, 0.8173, 0.2752], ["Si", 0.0122, 0.7821, 0.703], ["O", 0.7543, 0.8635, 0.5075], ["O", 0.8739, 0.3826, 0.6881], ["Si", 0.3755, 0.6513, 0.2708], ["O", 0.3274, 0.6793, 0.6044], ["O", 0.7608, 0.07, 0.5577], ["O", 0.7153, 0.5053, 0.4286], ["O", 0.2903, 0.8095, 0.7876], ["Si", 0.6737, 0.8111, 0.456], ["O", 0.6876, 0.0062, 0.2626], ["O", 0.9305, 0.6673, 0.379], ["O", 0.1694, 0.7184, 0.34], ["Si", 0.5357, 0.2159, 0.5988], ["Si", 0.7274, 0.8661, 0.3539], ["O", 0.9973, 0.7316, 0.2841], ["O", 0.6174, 0.1956, 0.5528], ["O", 0.0879, 0.6107, 0.5267], ["Zn", 0.2286, 0.1639, 0.8012], ["Zn", 0.6976, 0.4094, 0.8447], ["O", 0.4527, 0.4652, 0.3422], ["O", 0.9454, 0.7701, 0.7564], ["O", 0.8341, 0.8994, 0.5976], ["O", 0.1399, 0.4244, 0.5416], ["Zn", 0.9693, 0.3361, 0.3204], ["O", 0.2732, 0.6556, 0.8654], ["Si", 0.2545, 0.7763, 0.8475], ["Zn", 0.2099, 0.4858, 0.8419], ["Si", 0.9848, 0.1903, 0.8044], ["O", 0.3192, 0.353, 0.5203], ["Si", 0.4426, 0.6687, 0.5725], ["O", 0.4333, 0.0646, 0.6206], ["O", 0.0905, 0.2419, 0.4717], ["O", 0.6818, 0.2703, 0.3655], ["O", 0.1766, 0.354, 0.6563], ["O", 0.6529, 0.0455, 0.7646], ["Zn", 0.2727, 0.7887, 0.567], ["Zn", 0.5316, 0.0499, 0.4716], ["O", 0.5089, 0.566, 0.8259], ["O", 0.1785, 0.8525, 0.7058], ["O", 0.4657, 0.5419, 0.5846], ["Si", 0.7162, 0.2772, 0.6825], ["Si", 0.0001, 0.5245, 0.6706], ["Si", 0.7327, 0.9155, 0.5603], ["O", 0.1539, 0.8546, 0.5779], ["O", 0.5088, 0.6319, 0.2662], ["O", 0.9307, 0.4843, 0.3214], ["O", 0.5407, 0.3656, 0.8755], ["O", 0.2856, 0.5646, 0.316], ["O", 0.0875, 0.3045, 0.84], ["O", 0.4552, 0.3811, 0.4306], ["O", 0.6983, 0.13, 0.6688], ["O", 0.7027, 0.8556, 0.7906], ["O", 0.6421, 0.2624, 0.7359], ["Si", 0.6949, 0.982, 0.8122], ["O", 0.9816, 0.8738, 0.6652], ["Zn", 0.117, 0.9327, 0.8617], ["Zn", 0.3092, 0.668, 0.6792], ["O", 0.1887, 0.9415, 0.2419], ["Si", 0.5882, 0.5042, 0.455], ["O", 0.9158, 0.8233, 0.8513], ["Si", 0.8899, 0.9407, 0.6533], ["O", 0.5975, 0.8901, 0.348], ["O", 0.9374, 0.2125, 0.2721], ["Si", 0.3851, 0.3314, 0.3765], ["Zn", 0.2273, 0.8334, 0.2825], ["O", 0.353, 0.9208, 0.8773], ["Si", 0.8533, 0.0509, 0.2692], ["O", 0.6449, 0.3165, 0.6395], ["Si", 0.88, 0.5958, 0.4329], ["O", 0.7285, 0.1745, 0.474], ["O", 0.2891, 0.7262, 0.4376], ["O", 0.9208, 0.7042, 0.4763], ["O", 0.9767, 0.2704, 0.3881], ["O", 0.9307, 0.4851, 0.4387], ["O", 0.9659, 0.2445, 0.7501], ["O", 0.775, 0.8869, 0.4112], ["Si", 0.0328, 0.4699, 0.5577], ["O", 0.8538, 0.4809, 0.8164], ["O", 0.2172, 0.1205, 0.8767], ["O", 0.223, 0.1455, 0.6477], ["Zn", 0.8356, 0.1125, 0.7055], ["O", 0.5061, 0.0532, 0.3155], ["Zn", 0.0304, 0.7594, 0.529], ["Si", 0.1598, 0.2983, 0.5256], ["O", 0.9081, 0.9824, 0.2308], ["Zn", 0.8888, 0.8904, 0.7857], ["Si", 0.0067, 0.6507, 0.3305], ["O", 0.5808, 0.8142, 0.5802], ["O", 0.3875, 0.3445, 0.794], ["Zn", 0.8246, 0.2933, 0.4171], ["O", 0.6613, 0.5108, 0.2872], ["O", 0.3964, 0.6584, 0.5145], ["Si", 0.5589, 0.9488, 0.2994], ["Si", 0.5075, 0.034, 0.8673], ["O", 0.5195, 0.1286, 0.8189], ["Si", 0.4286, 0.5075, 0.7716], ["Si", 0.4572, 0.4169, 0.5517], ["O", 0.2212, 0.9962, 0.789], ["O", 0.9569, 0.6381, 0.6764], ["Si", 0.7541, 0.1976, 0.5331], ["O", 0.4041, 0.8934, 0.5132], ["Si", 0.4476, 0.4169, 0.8512], ["O", 0.3256, 0.4022, 0.8867], ["Si", 0.5609, 0.118, 0.7628], ["Zn", 0.2666, 0.6345, 0.3748], ["O", 0.2857, 0.6141, 0.2202], ["O", 0.2226, 0.2731, 0.3842], ["Zn", 0.7355, 0.4269, 0.3243], ["O", 0.5843, 0.4755, 0.514], ["O", 0.4269, 0.2251, 0.3525], ["O", 0.1071, 0.7604, 0.8569], ["O", 0.6774, 0.7107, 0.3397], ["O", 0.1031, 0.1946, 0.572], ["Zn", 0.9818, 0.8699, 0.2472], ["O", 0.8048, 0.7035, 0.2184], ["Zn", 0.119, 0.5611, 0.4599], ["O", 0.9762, 0.1058, 0.6554], ["H", 0.2196, 0.5202, 0.2156], ["H", 0.765, 0.6275, 0.2421], ["H", 0.2569, 0.0262, 0.2282], ["H", 0.7391, 0.7326, 0.2143], ["H", 0.254, 0.3106, 0.8943], ["H", 0.8551, 0.8124, 0.878], ["H", 0.5538, 0.2134, 0.9125], ["H", 0.2978, 0.1373, 0.8944]]}, "definitions": "The barrier for holes is the channel's valence edge less the insulator's, and that for electrons is the insulator's conduction edge less the channel's. By our own rule, the glass's valence edge passes over one filled level for every 20 anions, which in oxides usually puts it 0.2 to 0.7 eV under the highest, and with nitrogen can put it further. Its conduction edge passes over up to as many empty levels that are spread over fewer than ten atoms.", "notes_on_the_results": {"caveats": ["The barriers rest on the dipoles of the film's faces, which the potential and the assumed amount of hydrogen set, and the standard errors leave that out. The potential feels no long-range field, and nothing keeps a film unpolarised. So a stack's barriers are for the film's middle, between faces whose own can differ by up to 1 eV in the stacks that count. An insulator that is grown on a sheet may meet it quite differently, and its screening of the sheet's gap isn't included."]}, "run_times": ["r²SCAN and HSE06 on the channel in our DFT code, 2 runs (3 to 12 atoms): 24 to 45 s each on 16 vCPUs (AMD EPYC, Intel Xeon).", "melt, quench and vibrations of the glass with PET-MAD, 6 runs (122 atoms): 2,697 to 2,878 s each on 4 vCPUs (AMD EPYC).", "r²SCAN relaxation of the glass in our DFT code, 6 runs (122 atoms): 126 to 571 s each on 16 vCPUs (AMD EPYC).", "levels of the glass in our DFT code, once with HSE06 and twice with dielectric-dependent PBE0, 6 runs (122 atoms): 327 to 567 s each on 16 vCPUs (AMD EPYC, Intel Xeon).", "melt and quench of the film with PET-MAD, 16 runs (155 atoms): 1,751 to 3,048 s each on 4 vCPUs (AMD EPYC).", "relaxation of the sheet on the film with PET-MAD and D3, 16 runs (191 atoms): 225 to 1,065 s each on 4 vCPUs (AMD EPYC).", "r²SCAN+rVV10 relaxation of the stack in our DFT code, 16 runs (191 atoms): 89 to 260 s each on 16 vCPUs (AMD EPYC, Intel Xeon)."]}